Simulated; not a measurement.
{"formula": "BiAsTe3", "space_group": "P2_1/m", "property": "effective masses", "method": {"name": "HSE06 with spin–orbit coupling and without phonons, as the bare bands' conductivity masses, averaged over each edge's carriers at 300 K", "program": "dft"}, "notes": ["Coordinates of k are in the reciprocal axes of the conventional cell.", "The remaining notes are on the crystal's structure and ground state.", "The ground state's two gaps alone don't show whether spin–orbit coupling has inverted the bands.", "Without spin–orbit coupling, the gap in r²SCAN+rVV10 of a compound of Pb, Bi or Po can be far wider than the real one, as it is in PbTe and Bi₂Te₃.", "With spin–orbit coupling a gap in r²SCAN+rVV10 is usually too narrow, unless the bands are inverted, so it needn't be nearer the real one than the gap without."], "caution": "Some of these results are doubtful; see the notes after them.", "values": {"electron_mass_mₑ": 0.43, "electron_mass_in_the_lightest_direction_mₑ": 0.34, "electron_mass_in_the_heaviest_direction_mₑ": 0.6, "electron_density_of_states_mass_mₑ": 0.95, "effective_density_of_conduction_states_at_300_K_per_cm3": 2.3e+19, "hole_mass_mₑ": 0.6, "hole_mass_in_the_lightest_direction_mₑ": 0.4, "hole_mass_in_the_heaviest_direction_mₑ": 2.3, "hole_density_of_states_mass_mₑ": 1.9, "effective_density_of_valence_states_at_300_K_per_cm3": 6.6e+19}, "structure": {"cell": {"a": 7.166, "b": 4.177, "c": 11.136, "beta": 99.86}, "sites": [["Bi", "2e", 0.1469, 0.25, 0.1446], ["As", "2e", 0.2701, 0.25, 0.4955], ["Te", "2e", 0.5454, 0.25, 0.3511], ["Te", "2e", 0.7371, 0.25, 0.0292], ["Te", "2e", 0.9538, 0.25, 0.6544]], "relaxed_in": "r²SCAN+rVV10", "starting_structure": "a calculated one from the Alexandria database"}, "ground_state": {"method": "r²SCAN+rVV10", "program": "dft", "energy_above_hull_meV_per_atom": 56, "magnetic_order": "none"}, "notes_on_the_results": {"notes": ["Electrons at 300 K, from the DFT code's levels in HSE06, with spin–orbit coupling. The sums are on a k-mesh of 10,560 points, which is filled where there are carriers. HSE06's levels were found at 267 distinct points, and give a gap of 0.39 eV. The electrons lie in two valleys near k = (0.3, 0, 0.33). Another minimum is 0.30 eV further from the gap, in one valley at Γ.", "Over all their valleys, the conductivity mass is 0.34 mₑ at 37° from the normal to the ab plane, 0.43 along b and 0.60 at 37° from a, with a harmonic mean of 0.43. The density-of-states mass is 0.95 mₑ, and so the complexity factor is 3.2, which is that mass over the conductivity mass's harmonic mean in all three directions, both unrounded, to the power 3/2. Among the calculated states within 0.1 eV of the edge, the next band lies at least 0.79 eV higher at the same wavevector.", "The sums are corrected by the error that their k-mesh leaves in r²SCAN, which changes the mean mass by 3%.", "By our limits, HSE06 was made self-consistent on a thinned k-mesh here. In our tests such a mesh left light masses up to 7% off where the direct gap was under 0.8 eV.", "The least direct gap is only 0.55 eV. Light masses often go nearly as that gap, and then share HSE06's error in it. Their mean at 300 K can be well above the mass at the edge itself.", "Holes at 300 K, from the DFT code's levels in HSE06, with spin–orbit coupling. The sums are on a k-mesh of 2,592 points, which is filled where there are carriers. HSE06's levels were found at 293 distinct points, and give a gap of 0.41 eV. Of the holes, 90% lie in two valleys near k = (0, 0.27, 0) and 8% in one valley that takes in k = (0.13, 0.05, 0) and the points equivalent to it, 0.07 eV further from the gap.", "Over all their valleys, the conductivity mass is 0.40 mₑ at 2° from the normal to the bc plane, 0.48 along b and 2.31 at 2° from c, with a harmonic mean of 0.60. The density-of-states mass is 1.90 mₑ, and so the complexity factor is 5.7, which is that mass over the conductivity mass's harmonic mean in all three directions, both unrounded, to the power 3/2. Among the calculated states within 0.1 eV of the edge and the valleys within 0.2 eV, the next band lies at least 0.20 eV lower at the same wavevector.", "HSE06 can misplace one valley against another by 0.1 eV. The assured values, the least that are left with any one moved that far, though none beyond 0.2 eV is moved towards the edge, are 1.78 mₑ for the density-of-states mass and 5.4 for the complexity factor. With such a move either way, of the farther valleys too, or with none, the conductivity mass is estimated at 0.37 to 0.53 mₑ in whichever direction is then lightest, and 1.42 to 2.54 in the heaviest.", "The least direct gap is only 0.57 eV. Light masses often go nearly as that gap, and then share HSE06's error in it. Their mean at 300 K can be well above the mass at the edge itself."], "on_the_method": {"known_error": "We have no test on so narrow a gap, and in our tests on 15 crystals without moments and with gaps over 1 eV, HSE06's electron masses were typically 10% from the measured ones, while holes' are less sure."}}, "run_times": {"this_property": ["HSE06 single point with band energies (10 atoms, 70 k-points, bands at 9 k-points): 37 s on 32 vCPUs (AMD EPYC).", "r²SCAN single point with band energies, 2 runs (10 atoms, 30 k-points, bands at 67 k-points): 8 to 10 s each on 16 vCPUs (AMD EPYC).", "r²SCAN+SOC single point with band energies, 103 runs (10 atoms, 30 k-points): from 15 s (bands at 1 k-point) to 78 s (bands at 47 k-points) on 32 vCPUs (AMD EPYC), summing to 84 min.", "HSE06+SOC single point with band energies, 73 runs (10 atoms, 30 k-points): from 3.1 min to 5.7 min (both of those: bands at 8 k-points) on 16 vCPUs (AMD EPYC), summing to 5.3 h.", "Together these used 129 vCPU-hours."]}}